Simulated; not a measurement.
{"material": "amorphous Ga₀.₆Al₀.₄O₁.₅ on monolayer MoS₂", "family": "amorphous insulators on monolayer channels", "design": {"channel": "MoS2", "host": "Ga", "guest": "Al", "share": 0.4, "nitrogen": 0}, "what": "one cell of amorphous Ga₀.₆Al₀.₄O₁.₅", "formula": "Al20Ga30O75", "method": "Quenched from the melt with the learned potential PET-MAD, which also gave the vibrations, and relaxed with its cell in r²SCAN (our DFT code). The gap with vibrations is from one snapshot, so its difference from the gap at rest is noisy. A gap is at Γ. It passes over one filled level for every 20 anions, and up to as many empty ones that are spread over fewer than ten atoms. The optical permittivity is from r²SCAN in VASP.", "check_against_measurements": {"summary": "This method failed its check, against 20 barriers for holes by photoemission on MoS₂ and WS₂ of one or more layers. A change of insulator was 1.31 eV off (root mean square), where 0.5 was allowed and predicting no change gives 1.28. The values were 1.0 eV off, and the worst, one each of TiO₂ and ZnO, 2.5 eV. Three changes of channel on silica were 0.95 eV off, against 0.57. Six conduction edges by internal photoemission were from 0.4 eV too low to 1.4 eV too high. These figures are from before hydrogen was tethered to the anions in the melt. The channel's gap, which the barrier for electrons subtracts, is unchecked, as are the density, the permittivity and the bonds.", "properties": {}}, "caveats": ["By our own rule, a cell is partly crystallised if its cations' strongest Bragg peak is over half a perfect crystal's. Glassy ones have 0.15 to 0.4 of it, and some lie between.", "The hybrid's gaps of these glasses can miss those of real films by about 2 eV either way. Silica's is 9.9 eV against a measured 8.9 (Afanas'ev and Stesmans, 2000)."], "quench_ps": 14.4, "partly_crystallised": false, "density_g_cm3": 4.198, "optical_permittivity_zz": 3.121, "gap_ev": {"r2scan": 2.961, "hse06": 4.1, "dielectric_dependent_pbe0": 5.548, "dielectric_dependent_pbe0_with_vibrations": 5.313}, "cations": {"Al": {"anions_around": 4.45, "median_bond_angstrom": 1.785}, "Ga": {"anions_around": 4.467, "median_bond_angstrom": 1.9}}, "largest_force_left_ev_angstrom": 0.06, "structure_from_learned_potential": {"lattice_angstrom": [[11.46, 0.0, 0.0], [0.0, 11.46, 0.0], [0.0, 0.0, 11.46]], "sites_fractional": [["Al", 0.6229, 0.9561, 0.185], ["O", 0.7803, 0.8838, 0.742], ["O", 0.8959, 0.4414, 0.0473], ["O", 0.4895, 0.2238, 0.9044], ["Ga", 0.6792, 0.1379, 0.4098], ["O", 0.5306, 0.853, 0.0986], ["O", 0.1511, 0.0317, 0.9753], ["Al", 0.444, 0.5841, 0.9992], ["O", 0.2653, 0.0965, 0.4981], ["Ga", 0.2554, 0.7901, 0.2247], ["Ga", 0.7458, 0.2679, 0.7718], ["O", 0.7545, 0.8607, 0.1743], ["O", 0.4686, 0.5244, 0.6462], ["Al", 0.1727, 0.183, 0.9476], ["O", 0.6417, 0.4558, 0.5], ["Ga", 0.9878, 0.772, 0.2023], ["O", 0.0341, 0.0685, 0.4302], ["O", 0.6294, 0.2682, 0.3274], ["O", 0.6549, 0.0036, 0.0235], ["O", 0.8938, 0.0332, 0.9364], ["O", 0.1991, 0.9174, 0.3216], ["Ga", 0.0849, 0.0266, 0.2757], ["O", 0.2102, 0.503, 0.3841], ["Ga", 0.1892, 0.715, 0.9416], ["O", 0.112, 0.2376, 0.6413], ["Al", 0.6195, 0.1961, 0.189], ["O", 0.6841, 0.6884, 0.6879], ["O", 0.5923, 0.8672, 0.323], ["Ga", 0.0128, 0.9586, 0.0126], ["O", 0.1618, 0.8948, 0.5884], ["Al", 0.4283, 0.4067, 0.1927], ["Ga", 0.4273, 0.1958, 0.0531], ["O", 0.9141, 0.7784, 0.5786], ["Al", 0.2686, 0.9329, 0.9535], ["Al", 0.0207, 0.8623, 0.6429], ["O", 0.1571, 0.2768, 0.3885], ["Ga", 0.1065, 0.531, 0.2657], ["Ga", 0.8348, 0.5557, 0.2071], ["O", 0.888, 0.2143, 0.7374], ["O", 0.133, 0.4112, 0.1571], ["Ga", 0.4837, 0.8783, 0.6928], ["Ga", 0.404, 0.132, 0.8004], ["Ga", 0.2549, 0.313, 0.7077], ["O", 0.3737, 0.7192, 0.2997], ["O", 0.4288, 0.3041, 0.4699], ["Al", 0.2868, 0.3664, 0.4206], ["O", 0.2497, 0.1728, 0.8158], ["Al", 0.1829, 0.2792, 0.2279], ["O", 0.7353, 0.4307, 0.2006], ["Ga", 0.64, 0.4234, 0.3417], ["O", 0.2718, 0.2559, 0.0453], ["O", 0.7152, 0.1179, 0.8299], ["O", 0.4991, 0.0971, 0.1558], ["O", 0.9493, 0.5438, 0.3217], ["Ga", 0.0272, 0.5975, 0.7167], ["O", 0.7511, 0.687, 0.4751], ["Ga", 0.6154, 0.6085, 0.5623], ["O", 0.4055, 0.251, 0.6761], ["Al", 0.7575, 0.0999, 0.9797], ["O", 0.7802, 0.9244, 0.464], ["O", 0.4328, 0.0297, 0.6818], ["O", 0.0272, 0.572, 0.5536], ["Al", 0.0197, 0.2839, 0.756], ["O", 0.7373, 0.741, 0.9494], ["Al", 0.6868, 0.7804, 0.8098], ["O", 0.7147, 0.3604, 0.9102], ["Ga", 0.8971, 0.7109, 0.9567], ["Al", 0.1294, 0.1768, 0.4993], ["O", 0.3884, 0.8886, 0.4652], ["O", 0.7971, 0.1648, 0.5073], ["O", 0.5053, 0.51, 0.8808], ["O", 0.5528, 0.8534, 0.8399], ["O", 0.2428, 0.8393, 0.8381], ["O", 0.5381, 0.0777, 0.4656], ["O", 0.1269, 0.6883, 0.2172], ["O", 0.2856, 0.4116, 0.8371], ["O", 0.0289, 0.8022, 0.9731], ["O", 0.9546, 0.0037, 0.6534], ["O", 0.7447, 0.213, 0.0839], ["O", 0.5272, 0.3151, 0.1181], ["O", 0.0142, 0.4362, 0.7624], ["Ga", 0.9203, 0.6586, 0.4608], ["Ga", 0.6631, 0.7448, 0.0991], ["O", 0.6015, 0.8696, 0.582], ["Ga", 0.8453, 0.0334, 0.7704], ["Ga", 0.4151, 0.1493, 0.5432], ["Ga", 0.5123, 0.3807, 0.5881], ["O", 0.2361, 0.6955, 0.5039], ["O", 0.0614, 0.2784, 0.9083], ["O", 0.6995, 0.659, 0.2522], ["Ga", 0.8884, 0.037, 0.5022], ["Ga", 0.2309, 0.7654, 0.6816], ["O", 0.3911, 0.757, 0.6513], ["O", 0.5177, 0.67, 0.4503], ["O", 0.6154, 0.3318, 0.7098], ["O", 0.9203, 0.7764, 0.3443], ["O", 0.2547, 0.8242, 0.0653], ["O", 0.2126, 0.5959, 0.7006], ["O", 0.0681, 0.7543, 0.7401], ["O", 0.3389, 0.6472, 0.9073], ["O", 0.3569, 0.4884, 0.0835], ["Al", 0.5301, 0.9352, 0.9706], ["Al", 0.1862, 0.5529, 0.5364], ["O", 0.6918, 0.0733, 0.2619], ["O", 0.2505, 0.4112, 0.5726], ["Ga", 0.3608, 0.5483, 0.7709], ["O", 0.1178, 0.1493, 0.1872], ["Al", 0.379, 0.7304, 0.4717], ["O", 0.5419, 0.633, 0.1024], ["Al", 0.2459, 0.9442, 0.4702], ["Al", 0.7572, 0.8124, 0.588], ["Ga", 0.228, 0.4307, 0.0032], ["Al", 0.7672, 0.3631, 0.0578], ["O", 0.3988, 0.0148, 0.9404], ["O", 0.3263, 0.3253, 0.2682], ["O", 0.9171, 0.6032, 0.8452], ["O", 0.8997, 0.6694, 0.1129], ["O", 0.0041, 0.9314, 0.1715], ["Al", 0.5388, 0.9237, 0.453], ["O", 0.5035, 0.4927, 0.2923], ["Ga", 0.7546, 0.8073, 0.3353], ["O", 0.1257, 0.5581, 0.9652], ["Ga", 0.9879, 0.4713, 0.9229], ["Ga", 0.5575, 0.3655, 0.8629], ["Ga", 0.5247, 0.6556, 0.2791]]}, "structure_after_r2scan": {"lattice_angstrom": [[11.555, 0.189, 0.076], [0.189, 11.785, -0.152], [0.076, -0.152, 11.134]], "sites_fractional": [["Al", 0.6267, 0.9612, 0.1837], ["O", 0.7743, 0.8719, 0.7444], ["O", 0.8912, 0.4475, 0.0463], ["O", 0.4856, 0.2106, 0.9067], ["Ga", 0.676, 0.1366, 0.4119], ["O", 0.5368, 0.8622, 0.0962], ["O", 0.1472, 0.0257, 0.9737], ["Al", 0.4434, 0.5765, 0.0038], ["O", 0.2632, 0.1002, 0.4957], ["Ga", 0.2547, 0.7888, 0.2326], ["Ga", 0.7467, 0.2764, 0.7519], ["O", 0.7563, 0.8618, 0.1647], ["O", 0.4565, 0.5223, 0.6457], ["Al", 0.1587, 0.1759, 0.9517], ["O", 0.6431, 0.4575, 0.5012], ["Ga", 0.994, 0.7704, 0.1937], ["O", 0.0298, 0.0761, 0.434], ["O", 0.6334, 0.2672, 0.3301], ["O", 0.6529, 0.0154, 0.0087], ["O", 0.889, 0.0175, 0.9412], ["O", 0.2009, 0.9214, 0.3238], ["Ga", 0.0852, 0.0286, 0.2767], ["O", 0.2149, 0.5012, 0.3815], ["Ga", 0.1938, 0.7164, 0.9482], ["O", 0.109, 0.2421, 0.6434], ["Al", 0.6214, 0.1949, 0.1873], ["O", 0.6808, 0.6846, 0.6851], ["O", 0.6003, 0.8768, 0.3221], ["Ga", 0.0139, 0.9564, 0.0168], ["O", 0.1647, 0.8956, 0.5877], ["Al", 0.4286, 0.4003, 0.1961], ["Ga", 0.4208, 0.1844, 0.0596], ["O", 0.917, 0.7792, 0.5768], ["Al", 0.2684, 0.9299, 0.958], ["Al", 0.0252, 0.8595, 0.6377], ["O", 0.1576, 0.2768, 0.3853], ["Ga", 0.1095, 0.5322, 0.2645], ["Ga", 0.838, 0.5554, 0.1987], ["O", 0.8805, 0.3029, 0.6921], ["O", 0.1349, 0.4097, 0.1517], ["Ga", 0.4811, 0.8793, 0.6911], ["Ga", 0.3942, 0.1314, 0.7987], ["Ga", 0.2451, 0.3118, 0.7129], ["O", 0.3764, 0.7192, 0.3015], ["O", 0.4279, 0.3078, 0.469], ["Al", 0.2819, 0.3638, 0.4211], ["O", 0.243, 0.1745, 0.8208], ["Al", 0.1869, 0.2728, 0.2162], ["O", 0.7387, 0.4328, 0.2015], ["Ga", 0.6448, 0.4186, 0.3396], ["O", 0.2637, 0.2394, 0.056], ["O", 0.7483, 0.1307, 0.8182], ["O", 0.5039, 0.0959, 0.164], ["O", 0.9522, 0.5441, 0.3176], ["Ga", 0.0404, 0.5992, 0.7204], ["O", 0.7571, 0.6881, 0.4708], ["Ga", 0.6286, 0.611, 0.5512], ["O", 0.3929, 0.2458, 0.6775], ["Al", 0.7609, 0.1053, 0.9764], ["O", 0.7861, 0.9233, 0.4644], ["O", 0.4279, 0.0257, 0.6815], ["O", 0.035, 0.5755, 0.5532], ["Al", 0.0111, 0.2985, 0.7573], ["O", 0.7338, 0.7353, 0.9475], ["Al", 0.6793, 0.7743, 0.8089], ["O", 0.709, 0.354, 0.9098], ["Ga", 0.8938, 0.7209, 0.9545], ["Al", 0.1261, 0.1821, 0.4976], ["O", 0.3907, 0.8896, 0.4647], ["O", 0.7842, 0.1549, 0.5224], ["O", 0.4988, 0.4908, 0.8863], ["O", 0.5493, 0.8533, 0.8396], ["O", 0.2469, 0.8324, 0.8421], ["O", 0.5342, 0.0796, 0.4633], ["O", 0.1319, 0.6871, 0.2217], ["O", 0.2816, 0.4079, 0.8479], ["O", 0.0269, 0.8016, 0.9808], ["O", 0.9521, 0.9978, 0.6582], ["O", 0.7493, 0.2158, 0.0853], ["O", 0.5238, 0.3056, 0.1169], ["O", 0.0489, 0.4427, 0.7826], ["Ga", 0.9265, 0.659, 0.4572], ["Ga", 0.658, 0.7481, 0.0988], ["O", 0.6034, 0.8706, 0.5798], ["Ga", 0.8418, 0.006, 0.777], ["Ga", 0.4104, 0.1572, 0.5372], ["Ga", 0.5116, 0.3861, 0.5868], ["O", 0.2432, 0.6918, 0.5068], ["O", 0.0363, 0.2514, 0.905], ["O", 0.7007, 0.6625, 0.2431], ["Ga", 0.8863, 0.037, 0.5051], ["Ga", 0.2346, 0.7631, 0.6812], ["O", 0.3943, 0.7606, 0.6477], ["O", 0.5228, 0.67, 0.4473], ["O", 0.6006, 0.3175, 0.7071], ["O", 0.9208, 0.7713, 0.3378], ["O", 0.2517, 0.8253, 0.0712], ["O", 0.2163, 0.5975, 0.7061], ["O", 0.0721, 0.7569, 0.7378], ["O", 0.3389, 0.6401, 0.9133], ["O", 0.3573, 0.4875, 0.0922], ["Al", 0.5295, 0.9428, 0.9691], ["Al", 0.1936, 0.5536, 0.5374], ["O", 0.6988, 0.075, 0.2584], ["O", 0.2445, 0.4106, 0.5764], ["Ga", 0.3567, 0.5364, 0.7766], ["O", 0.109, 0.1492, 0.1878], ["Al", 0.3841, 0.7333, 0.4756], ["O", 0.5359, 0.6412, 0.1009], ["Al", 0.2503, 0.951, 0.4739], ["Al", 0.7596, 0.813, 0.5833], ["Ga", 0.2274, 0.4419, 0.0085], ["Al", 0.7705, 0.361, 0.0551], ["O", 0.3924, 0.0135, 0.9489], ["O", 0.3261, 0.3214, 0.266], ["O", 0.9217, 0.6108, 0.8414], ["O", 0.9063, 0.6663, 0.1076], ["O", 0.0046, 0.9302, 0.1789], ["Al", 0.5375, 0.929, 0.4533], ["O", 0.5084, 0.4883, 0.289], ["Ga", 0.7592, 0.8106, 0.3277], ["O", 0.1263, 0.5708, 0.9799], ["Ga", 0.9898, 0.4927, 0.9317], ["Ga", 0.5522, 0.3475, 0.8709], ["Ga", 0.5244, 0.6463, 0.2754]]}, "run_times": ["r²SCAN and HSE06 on the channel in our DFT code, 2 runs (3 to 12 atoms): 8 to 30 s each on 16 vCPUs (AMD EPYC, Intel Xeon).", "melt, quench and vibrations of the glass with PET-MAD, 6 runs (125 atoms): 1,431 to 3,516 s each on 4 vCPUs (AMD EPYC, Intel Xeon).", "r²SCAN relaxation of the glass in our DFT code, 6 runs (125 atoms): 185 to 654 s each on 16 vCPUs (AMD EPYC, Intel Xeon).", "levels of the glass in our DFT code, once with HSE06 and twice with dielectric-dependent PBE0, 6 runs (125 atoms): 289 to 630 s each on 16 vCPUs (AMD EPYC, Intel Xeon).", "melt and quench of the film with PET-MAD, 16 runs (147 atoms): 2,215 to 3,009 s each on 4 vCPUs (AMD EPYC).", "relaxation of the sheet on the film with PET-MAD and D3, 16 runs (183 atoms): 546 to 911 s each on 4 vCPUs (AMD EPYC).", "r²SCAN+rVV10 relaxation of the stack in our DFT code, 16 runs (183 atoms): 69 to 355 s each on 16 vCPUs (AMD EPYC, Intel Xeon)."]}